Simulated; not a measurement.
{"formula": "Mg14ZrSn", "space_group": "Amm2", "property": "Bader charges", "method": {"name": "r²SCAN, with Bader's analysis of an all-electron density by linearised augmented plane waves (LAPW), on the structure that was relaxed by PAW", "program": "The DFT code, after a first analysis in the DFT code", "known_error": "LAPW is used since a first analysis by PAW showed a very flat density between the atoms. There a small change of the density can create, remove or multiply the electrons outside the atoms, and the DFT code warns that even a small error or strain can change an atom's charge by over 1 e. We give no figure for LAPW's own error, and these values are for one functional, one volume and one k-mesh, and for its default basis. A larger basis can still change or remove a faint maximum."}, "notes": ["Sites are numbered by element in the order of the structure's list, and are given only where an element's atoms differ by 0.05 e or more.", "A Bader charge is not an oxidation state: in a salt it's usually smaller, and in an alloy it also counts how the atoms share the space.", "Our own script averages the atoms' charges, and gives any maximum of the density on a bond between two like atoms of a non-metal or metalloid to those atoms.", "Electrons between the atoms, as in an electride, count as an atom's unless the density has a maximum there.", "The values leave out spin–orbit coupling."], "caution": "The crystal's structure or ground state is in some doubt; see the notes after the results.", "structure": {"cell": {"a": 10.335, "b": 6.223, "c": 11.123}, "sites": [["Mg", "2a", 0, 0, 0], ["Mg", "2a", 0, 0, 0.5004], ["Mg", "4c", 0.2488, 0, 0.1612], ["Mg", "4c", 0.2515, 0, 0.6632], ["Mg", "4d", 0, 0.2509, 0.2499], ["Mg", "4e", 0.5, 0.2475, 0.2503], ["Mg", "8f", 0.2489, 0.2455, 0.9131], ["Zr", "2b", 0.5, 0, 1.0013], ["Sn", "2b", 0.5, 0, 0.4982]], "relaxed_in": "r²SCAN", "starting_structure": "a calculated one from the Alexandria database"}, "values": {"mean_charges_e": {"Mg": 0.44, "Zr": -3.5, "Sn": -2.64}, "charges_of_unlike_sites_e": {"Mg1": -1.36, "Mg2": 0.1, "Mg3": 0.77, "Mg4": -0.22, "Mg5": 0.3, "Mg6": 1.12, "Mg7": 0.87}, "mean_basin_volumes_Å3": {"Mg": 17.8, "Zr": 60.4, "Sn": 47.5}}, "ground_state": {"method": "r²SCAN", "program": "dft", "energy_above_hull_meV_per_atom": 55, "magnetic_order": "none"}, "notes_on_the_results": {"notes": ["LAPW finds no maxima of the density that belong to no atom, but a small change of the density could create some.", "A run by PAW on the same build, with a cutoff of 700 eV, has no electrons outside the atoms, and the same charges within 0.03 e.", "The remaining notes are on the crystal's structure and ground state.", "Learned potentials relaxed some other structures of this formula and put them higher, and DFT didn't calculate them, so one may still be lower."]}, "run_times": {"this_property": ["r²SCAN single point with Bader charges (16 atoms, 648 k-points): 43 s on 16 vCPUs (AMD EPYC).", "r²SCAN all-electron LAPW single point with Bader charges (16 atoms, 648 k-points): 11 min on 4 vCPUs (Intel Xeon).", "r²SCAN single point with Bader charges (16 atoms, 648 k-points, 700 eV cutoff): 87 s on 4 vCPUs (Intel Xeon).", "Together these used 62 vCPU-minutes."]}}